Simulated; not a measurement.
{"formula": "Y5GeP4", "space_group": "I4/m", "property": "Bader charges", "method": {"name": "r²SCAN, with Bader's analysis of the density", "program": "our DFT code", "known_error": "In our tests on over 100 crystals, our DFT code's and VASP's mean charges of an element differed by 0.01 e in the median, and by about 0.3 e at most, in perchlorates, where our DFT code's match a calculation with all the electrons."}, "notes": ["Sites are numbered by element in the order of the structure's list, and are given only where an element's atoms differ by 0.05 e or more.", "A Bader charge is not an oxidation state: in a salt it's usually smaller, and in an alloy it also counts how the atoms share the space.", "Our own script averages the atoms' charges, and gives any maximum of the density on a bond between two like atoms of a non-metal or metalloid to those atoms.", "Electrons between the atoms, as in an electride, count as an atom's unless the density has a maximum there."], "structure": {"cell": {"a": 9.048, "c": 5.704}, "sites": [["Y", "2a", 0, 0, 0], ["Y", "8h", 0.1938, 0.3968, 0], ["Ge", "2b", 0, 0, 0.5], ["P", "8h", 0.1005, 0.6999, 0]], "relaxed_in": "r²SCAN", "starting_structure": "a calculated one from the Alexandria database"}, "values": {"mean_charges_e": {"Y": 1.81, "Ge": -1.69, "P": -1.84}, "charges_of_unlike_sites_e": {"Y1": 1.75, "Y2": 1.82}, "mean_basin_volumes_Å3": {"Y": 15.3, "Ge": 32.8, "P": 31.0}}, "ground_state": {"method": "r²SCAN", "program": "our DFT code", "energy_above_hull_meV_per_atom": 66, "magnetic_order": "none"}, "run_times": {"this_property": ["Our DFT code, r²SCAN single point with Bader charges (10 atoms, 384 k-points): 23 s on 4 vCPUs (AMD EPYC)."]}}